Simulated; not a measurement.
{"formula": "MgSO4·H2O", "space_group": "C2/c", "property": "point defect", "of": {"defect": "C on O's site", "site": ["O", "8f", 0.0259, 0.3037, 0.1013]}, "method": {"name": "HSE06 supercell at one k-point, with the atoms held where r²SCAN left them after a search in PBEsol, and corrected for its size", "program": "VASP 6.6.1, with our DFT code for the band gap and the permittivities, and pydefect 0.10.1 for the correction"}, "notes": ["Only the nearest neighbours are listed, so longer bonds may be left out.", "The remaining notes are on the crystal's structure and ground state.", "The gap in r²SCAN is typically 20 to 30% too narrow, by our tests."], "caution": "Some of these results are doubtful; see the notes after them.", "values": {"host_band_gap_eV": 7.67, "stable_charges": [2, 1, 0, -1, -2], "transition_levels": [{"charges": "+2/+1", "above_valence_band_eV": 1.82, "below_conduction_band_eV": 5.85}, {"charges": "+1/0", "above_valence_band_eV": 2.83, "below_conduction_band_eV": 4.84}, {"charges": "0/-1", "above_valence_band_eV": 3.85, "below_conduction_band_eV": 3.82}, {"charges": "-1/-2", "above_valence_band_eV": 5.49, "below_conduction_band_eV": 2.18}]}, "structure": {"cell": {"a": 6.783, "b": 7.775, "c": 7.507, "beta": 116.09}, "sites": [["Mg", "4c", 0.25, 0.25, 0], ["H", "8f", 0.0875, 0.0439, 0.7057], ["S", "4e", 0, 0.4113, 0.25], ["O", "4e", 0, 0.8812, 0.25], ["O", "8f", 0.0259, 0.3037, 0.1013], ["O", "8f", 0.1972, 0.477, 0.8466]], "relaxed_in": "r²SCAN", "starting_structure": "a measured one from the Crystallography Open Database"}, "ground_state": {"method": "r²SCAN", "program": "our DFT code", "energy_above_hull_meV_per_atom": 0, "magnetic_order": "none"}, "notes_on_the_results": {"notes": ["Charges from +2 to −2 were calculated, in a supercell of 90 atoms whose images lie 10.3 Å apart. There, at one mean-value k-point, away from Γ, VASP relaxed 21 defect structures with PBEsol, and then, with r²SCAN, the best at each charge that the defect held. A relaxation stops, often at its first step in the second functional, once it is predicted to gain under 4 meV more in the first or 8 meV in the second, and that gain is counted. One that runs out of steps may have up to 50 meV left. The size correction (after Kumagai and Oba) uses a static permittivity of 4.5 to 7.8 by axis. Of three sites it is on the one that is lowest at a charge of −2, by 0.23 and 2.27 eV in PBEsol. Its other charges were started only there, and on another site its levels may differ.", "VASP then ran HSE06 on five of the defect's structures and on the perfect cell, with the atoms held. Those are the states that were stable in r²SCAN or might become so, and the hybrid hasn't tested any other charge. The valence-band top is the perfect cell's highest level, moved by r²SCAN's step from its k-point to the true top, and the gap of 7.7 eV is HSE06's by our DFT code.", "As the Fermi level rises through the gap, the defect's charge goes from +2 to +1, then 0, then −1, then −2. (+2/+1) lies 1.82 eV above the valence-band top and 5.85 eV below the conduction-band bottom. (+1/0) lies 2.83 eV above the valence-band top and 4.84 eV below the conduction-band bottom. (0/−1) lies 3.85 eV above the valence-band top and 3.82 eV below the conduction-band bottom. (−1/−2) lies 5.49 eV above the valence-band top and 2.18 eV below the conduction-band bottom.", "Counting from the valence-band top, the study from r²SCAN's energies, in the same gap, has (+2/+1) at 1.75 eV; (+1/0) at 2.94 eV; (0/−1) at 3.76 eV; (−1/−2) at 5.45 eV.", "At a charge of −2, it has 1 H at 1.08 Å, 1 S at 1.55 Å and 1 Mg at 2.10 Å, where O had 1 S at 1.47 Å and 1 Mg at 2.02 Å, and one H atom has moved 2.0 Å towards the defect's site. At a charge of −1, with one unpaired electron and 75% of the atoms' spin on one C, it has 1 H at 1.09 Å, 1 S at 1.65 Å and 1 Mg at 2.15 Å, where O had 1 S at 1.47 Å and 1 Mg at 2.02 Å, and one H atom has moved 2.2 Å towards the defect's site. At a charge of 0, it has 1 O at 1.24 Å, where O had 1 S at 1.47 Å and 1 Mg at 2.02 Å (of which 1 Mg is now 2.24 Å away and 1 S is now 1.84 Å away), and lies 1.1 Å off the site, and one S atom has moved 0.9 Å off its site. At a charge of +1, with one unpaired electron and 93% of the atoms' spin on one S, three O and one C, it has 1 O at 1.17 Å, where O had 1 S at 1.47 Å and 1 Mg at 2.02 Å (of which 1 Mg is now 2.35 Å away and 1 S is now 2.14 Å away), and lies 1.4 Å off the site, and one S atom has moved 1.1 Å off its site. At a charge of +2, it has 1 O at 1.14 Å, where O had 1 S at 1.47 Å and 1 Mg at 2.02 Å (of which 1 Mg is now 2.41 Å away and 1 S is now 2.59 Å away), and lies 1.5 Å off the site, and one S atom has moved 1.4 Å off its site.", "At a charge of +1, HSE06 leaves a force of 1.1 eV/Å, net of any in the perfect cell, on an atom, so that state might gain up to some tenths of an eV by relaxing.", "HSE06 often makes so wide a gap too narrow, by a few tenths of an eV or, in the widest, by over 2 eV, so levels may lie further from one edge or both than is given, and one just inside the true gap may be missed."], "on_the_method": {"known_error": "Only two deep acceptors' levels were checked, which were 0.06 and 0.13 eV deeper than measured."}}, "run_times": {"this_property": ["Our DFT code, r²SCAN single point (18 atoms, 63 k-points): 14 s on 4 vCPUs (Intel Xeon).", "Our DFT code, HSE06 single point (18 atoms, 30 k-points): 28 s on 16 vCPUs (Intel Xeon).", "Our DFT code, r²SCAN single point with band energies (18 atoms, 135 k-points, bands at 4 k-points): 21 s on 4 vCPUs (Intel Xeon).", "Our DFT code, r²SCAN DFPT Γ-point phonons, permittivity and Born charges with their ground state (18 atoms, 63 k-points, further k-points of its own for the field's response): 24 s on 16 vCPUs (AMD EPYC).", "pydefect, finite-size charge corrections, 23 runs: 2 to 5 s each on 4 vCPUs (AMD EPYC), summing to 49 s.", "Its runs, timed or not, include those on the perfect crystal, and the semilocal search for the defect's structures."]}}